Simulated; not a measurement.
{"formula": "Fe8GaGe2", "space_group": "Immm", "property": "electric field gradients and quadrupole couplings", "method": {"name": "r²SCAN", "program": "dft", "known_error": "In our tests on 74 crystals, none a known magnet or with a U, 83 quadrupole couplings lay typically 10% from the measured ones, but small ones can be far off, and in four salts with nearly degenerate d orbitals Fe's Mössbauer splittings were mostly 1.6 to 3 times too large."}, "notes": ["The gradients are for atoms at rest. Vzz is the tensor's principal value of largest size. A coupling is the size of eQVzz/h, for the isotope's tabulated quadrupole moment Q (Stone, IAEA, INDC(NDS)-0833, 2021). A site's number counts its element's sites in the structure's order.", "The gradients are those of the magnetic state, whose order, uneven filling of the orbitals or slight distortion can give a site a gradient or an asymmetry that the structure's symmetry forbids. Where it makes a site's atoms differ, the largest is given. An NQR line leaves out the hyperfine field of that order, which would split it.", "The remaining notes are on the crystal's structure and ground state.", "r²SCAN puts the magnetic metals Cr, Fe and Co too low in energy beside many of their compounds, so one that has been made can seem unstable, most of all where that element is among its competing phases.", "r²SCAN can give a metal moments that are too large, or that the real one lacks, and can choose the wrong order."], "caution": "Some of these results are doubtful; see the notes after them.", "structure": {"cell": {"a": 3.729, "b": 7.104, "c": 10.663}, "sites": [["Fe", "4g", 0, 0.269, 0], ["Fe", "4i", 0, 0, 0.161], ["Fe", "8l", 0, 0.2385, 0.3366], ["Ga", "2b", 0, 0.5, 0.5], ["Ge", "4j", 0.5, 0, 0.3278]], "relaxed_in": "r²SCAN", "starting_structure": "a calculated one from the Alexandria database"}, "values": {"sites": {"Fe1": {"Vzz_1e21_V_per_m2": 3.76, "asymmetry": 0.63}, "Fe2": {"Vzz_1e21_V_per_m2": -4.3, "asymmetry": 0.09}, "Fe3": {"Vzz_1e21_V_per_m2": 4.45, "asymmetry": 0.09}, "Ga": {"Vzz_1e21_V_per_m2": 0.36, "asymmetry": 0.79, "Vzz_axis": "along c", "isotope": "69Ga", "quadrupole_coupling_size_MHz": 1.49, "highest_NQR_line_MHz": 0.819}, "Ge": {"Vzz_1e21_V_per_m2": -0.73, "asymmetry": 0.43, "isotope": "73Ge", "quadrupole_coupling_size_MHz": 3.46, "highest_NQR_line_MHz": 0.568}}}, "ground_state": {"method": "r²SCAN", "program": "dft", "energy_above_hull_meV_per_atom": 97, "magnetic_order": "ferromagnetic"}, "notes_on_the_results": {"notes": ["At Ga, a coarser mesh of k-points changes the gradient by 5%.", "By Löwdin's projections, Ga's p orbital along the axis of Vzz holds 0.94 electrons, and the two across it 1.01 each on average. These counts move charge from anions to cations, so they compare only between sites with like neighbours, and to about 0.03 electron. In our tests an imbalance of under 0.2 electron followed the gradient poorly.", "At Fe1, Fe2, Fe3 and Ge, a coarser mesh of k-points may change the gradient by up to a quarter, or by 0.04 × 10²¹ V/m² where it is small."]}, "run_times": {"this_property": ["r²SCAN single point with electric field gradients, 2 runs (11 atoms, spin-polarised): 39 s (675 k-points) and 75 s (1,296 k-points) on 16 vCPUs (AMD EPYC).", "r²SCAN single point (11 atoms, 675 k-points, spin-polarised): 48 s on 16 vCPUs (AMD EPYC).", "Together these used 43 vCPU-minutes."]}}